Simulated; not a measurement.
{"formula": "YMn2GeN", "space_group": "Cmcm", "property": "plasma frequency and Fermi velocity", "method": {"name": "r²SCAN", "program": "The DFT code and BoltzTraP2 26.3.1", "known_error": "In our tests on 28 metals, its plasma frequencies missed the measured ones by 13% in the median and were mostly too high, most of all in the magnets Fe and FeSn, at 1.7 and 2.6 times the measured."}, "notes": ["BoltzTraP2 interpolated the bands from 1567 irreducible k-points. The sums over the Fermi surface are at 300 K, without spin–orbit coupling. The plasma frequency is Drude's, unscreened. All electrons are taken to have one mean free path λ, which isn't calculated. Correlations that make electrons heavier are left out.", "These are the figures of the magnetic order that is given, and can change much with that order.", "The remaining notes are on the crystal's structure and ground state.", "r²SCAN can give a metal moments that are too large, or that the real one lacks, and can choose the wrong order."], "structure": {"cell": {"a": 3.611, "b": 11.327, "c": 7.35}, "sites": [["Y", "4c", 0, 0.4654, 0.25], ["Mn", "8f", 0, 0.1622, 0.0506], ["Ge", "4c", 0, 0.7379, 0.25], ["N", "4a", 0, 0, 0]], "relaxed_in": "r²SCAN", "starting_structure": "a calculated one from the Alexandria database"}, "values": {"plasma_frequency_eV": 2.24, "rms_fermi_velocity_1e5_m_per_s": 2.6, "resistivity_times_mean_free_path_1e-16_ohm_m2": 28.7, "lowest_plasma_frequency_eV": 0.54, "highest_plasma_frequency_eV": 2.77, "resistivity_times_mean_free_path_along_best_axis_1e-16_ohm_m2": 18.1, "resistivity_times_mean_free_path_along_worst_axis_1e-16_ohm_m2": 383}, "ground_state": {"method": "r²SCAN", "program": "dft", "energy_above_hull_meV_per_atom": 37, "magnetic_order": "antiferromagnetic"}, "notes_on_the_results": {"notes": ["The plasma frequency is 2.77 eV along a, 2.66 along c and 0.54 along b, with a root mean square of 2.24. On their own k-mesh, these sums have 0.43 states per eV and atom at the Fermi level.", "The resistivity times λ is 18.1 × 10⁻¹⁶ Ω m² along a, 21.3 along c and 383 along b, with a harmonic mean of 28.7."]}, "run_times": {"this_property": ["r²SCAN single point with band energies, 8 runs (10 atoms, 600 k-points, spin-polarised): from 26 s (bands at 235 k-points) to 83 s (bands at 784 k-points) on 16 vCPUs (AMD EPYC), summing to 6.0 min.", "BoltzTraP2, band interpolation and Boltzmann transport, 4 runs (10 atoms, 8 bands): from 4 s (102 irreducible k-points) to 19 s (1,567 irreducible k-points) on 4 vCPUs, summing to 33 s.", "Together these used 98 vCPU-minutes."]}}